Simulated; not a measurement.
{"series": "Pt on In's site in In2O3, at each charge, as a scatterer of heat", "what_changes": "the charge", "about": "These values are gathered from the members' own records, and the series may have further members that aren't given here. A pair of members is compared in the methods that have both. The methods disagree on it if two put it in opposite orders, each by more than any stated margin, and it's otherwise too close to tell if one is within that margin. Signs are counted likewise. A percentage is null where the mean size is within the margin. Agreement between methods doesn't show that they're right.", "quantities": [{"quantity": "the thermal resistivity that 1e20 defects per cm³ add at 300 K, in m K/kW", "methods_and_checks": ["Each value is from VASP's force constants in that method, our T-matrix for one defect, and phono3py's Boltzmann equation, with our own sum over the three lowest branches. HSE06 and PBEsol take part of their force constants from r²SCAN, so the three aren't independent. Scattering by free carriers is left out, and for dopants that give them the measured added resistivity is typically four times r²SCAN's. For other impurities r²SCAN's is typically off by a factor of 1.6, either way. Both missed our pass mark of 1.5. Defects nearly always lower the conductivity, so the tally of signs says little here."], "members": [{"member": "a charge of +2", "note": "It's at 8a (0, 0, 0).", "r²SCAN": 7.3, "HSE06": 8.83}, {"member": "a charge of +1", "note": "It's at 8a (0, 0, 0).", "r²SCAN": 5.05, "HSE06": 4.62, "PBEsol": 5.52}], "agreement": {"all methods": {"on_each_member's_sign": {"agree": 2, "disagree": 0}, "on_each_pair's_order": {"agree": 1, "disagree": 0}}, "HSE06 against r²SCAN": {"on_each_member's_sign": {"agree": 2, "disagree": 0}, "on_each_pair's_order": {"agree": 1, "disagree": 0}, "mean_difference": 0.55, "mean_absolute_difference_as_percent_of_the_mean_size": 15.9, "mean_absolute_difference_in_changes_between_members_as_percent_of_their_mean_size": 87.1}}}, {"quantity": "the fall in the conductivity, as a mean over directions, at 300 K with 1e20 defects per cm³, in per cent", "methods_and_checks": ["Each value is from VASP's force constants in that method, our T-matrix for one defect, and phono3py's Boltzmann equation, with our own sum over the three lowest branches. HSE06 and PBEsol take part of their force constants from r²SCAN, so the three aren't independent. Scattering by free carriers is left out, and for dopants that give them the measured added resistivity is typically four times r²SCAN's. For other impurities r²SCAN's is typically off by a factor of 1.6, either way. Both missed our pass mark of 1.5. Defects nearly always lower the conductivity, so the tally of signs says little here."], "members": [{"member": "a charge of +2", "note": "It's at 8a (0, 0, 0).", "r²SCAN": 8.6, "HSE06": 9.8}, {"member": "a charge of +1", "note": "It's at 8a (0, 0, 0).", "r²SCAN": 6.1, "HSE06": 5.4, "PBEsol": 6.3}], "agreement": {"margin": 1.0, "all methods": {"on_each_member's_sign": {"agree": 2, "disagree": 0}, "on_each_pair's_order": {"agree": 1, "disagree": 0}}, "HSE06 against r²SCAN": {"on_each_member's_sign": {"agree": 2, "disagree": 0}, "on_each_pair's_order": {"agree": 1, "disagree": 0}, "mean_difference": 0.25, "mean_absolute_difference_as_percent_of_the_mean_size": 12.9, "mean_absolute_difference_in_changes_between_members_as_percent_of_their_mean_size": 76.0}}}, {"quantity": "the guest's mean stiffness against being moved alone, as a change in per cent from that of the atom that it replaces", "methods_and_checks": ["Each value is from VASP's force constants in that method, our T-matrix for one defect, and phono3py's Boltzmann equation, with our own sum over the three lowest branches. HSE06 and PBEsol take part of their force constants from r²SCAN, so the three aren't independent. Scattering by free carriers is left out, and for dopants that give them the measured added resistivity is typically four times r²SCAN's. For other impurities r²SCAN's is typically off by a factor of 1.6, either way. Both missed our pass mark of 1.5."], "members": [{"member": "a charge of +2", "note": "It's at 8a (0, 0, 0).", "r²SCAN": 152.0, "HSE06": 172.0}, {"member": "a charge of +1", "note": "It's at 8a (0, 0, 0).", "r²SCAN": 141.0, "HSE06": 158.0, "PBEsol": 159.0}], "agreement": {"margin": 2.0, "all methods": {"on_each_member's_sign": {"agree": 2, "disagree": 0}, "on_each_pair's_order": {"agree": 1, "disagree": 0}}, "HSE06 against r²SCAN": {"on_each_member's_sign": {"agree": 2, "disagree": 0}, "on_each_pair's_order": {"agree": 1, "disagree": 0}, "mean_difference": 18.5, "mean_absolute_difference_as_percent_of_the_mean_size": 12.6, "mean_absolute_difference_in_changes_between_members_as_percent_of_their_mean_size": 27.3}}}]}